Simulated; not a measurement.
{"reaction": "[Hg(C₂H₇NO)(H₂O)₃]²⁺ ⇌ [Hg(C₂H₇NO)(OH)]⁺ + 2 H₂O + H⁺", "what": "Loss of a proton from Hg(II) with 1 × ethanolamine, at a net charge of +2", "ligand": {"name": "ethanolamine", "as_a_neutral_molecule": "C₂H₇NO", "SMILES_without_its_movable_protons,_and_with_its_donors_numbered": "[NH2:1]CC[O-:2]"}, "about": "An equilibrium in water at 25 °C and infinite dilution, of the sort that decides what wet etches, cleans and polishes dissolve and keep in solution. A complex here has one central atom, and is given in its lowest form found, with whatever number of bound waters that has. Ions and ligands are crossed to fill series, so many of these species would really precipitate, polymerise or react further, or form too slowly to be seen, and none of that is considered.", "series": ["Loss of a proton from M(II) with 1 × ethanolamine, at a net charge of +2", "Loss of a proton from Hg(II) with 1 × L, at a net charge of +2", "Loss of a proton from Hg(II) with n × ethanolamine, at a net charge of +2", "Loss of a proton from Hg(II) with 1 × ethanolamine, at a net charge of q"], "method": {"solvent": "There are two models of the water, both inside a continuum. The fuller one gives each solute 12 explicit outer waters, beyond any that are bound to its centre. The other has no outer waters. The continuum has no hydrogen bonds, and hydrates small or highly charged ions too weakly, so without outer waters a reaction that neutralises charge is often too favourable by many powers of ten.", "structures": "The learned potential OrbMol-v2, with a cheap continuum and corrections from DFT, searched the number of bound waters, the donors, the protons' places, the shape and the conformation. The lowest forms were then relaxed in B3LYP-D4 by PySCF, in C-PCM water with SMD's radii, with def2-SVP on H to F, def2-TZVP on heavier atoms (less the main groups' f functions), and diffuse functions on N, chalcogens and halogens. They were ranked by their free energy in ωB97M-V, the main method, less 8 kJ/mol for each bound water, which is our estimate of its gain from outer waters. The lowest was given outer waters, as were any close second and any likely form with one or two more bound waters, which may last only among outer ones. The lowest of those was then taken, by that method and the potential's vibrations, or by DFT's own where those were in doubt. It's used in every method. The model with no outer waters uses the form from which that cluster was begun, which needn't be its own lowest. Except under its clusters, a species is described below as it is with no outer waters.", "outer_waters": "The learned potential searched about 250 arrangements of the outer waters on that form, and B3LYP-D4 relaxed the whole of the likeliest cluster in which the solute keeps its protons and ligands. Its vibrations are from one-sided differences of DFT's forces, less the potential's estimate of their anharmonic error. A solute X has the chemical potential of X(H₂O)₁₂, less that of (H₂O)₁₂ at a twelfth of the liquid's concentration. One minimum so stands for the liquid's many arrangements. Bound waters may come off as it relaxes, which leaves more than 12 outer ones, and those further ones are subtracted at water's own chemical potential. The solute's conformation isn't searched again among the waters, so it may keep an inner hydrogen bond that they would really open. A free ligand, or an ion with only water's ligands, usually has the mean of two or three independent searches. Any CCSD(T) value with outer waters is ωB97M-V's, plus what CCSD(T) changes in the reaction without them, in which each proton is for this counted as H₃O⁺ less H₂O. There is none if a species has another form among the waters.", "free_energies": "All methods share the terms for nuclear motion: a rigid rotor with B3LYP-D4's unscaled harmonic vibrations, from differences of its forces, with Grimme's free-rotor entropy for modes under about 100 cm⁻¹. Small imaginary wavenumbers, which waters' nearly free turns often give, count as real. The terms include the spin's multiplicity and the symmetry number, which for a complex and its clusters is that of its donors on the nearest ideal polyhedron, halved if it's chiral and its ligand isn't. A linear complex has the whole molecule's, if that is larger. Other forms, conformers and orbital degeneracy aren't counted. Solutes are at 1 mol/L, and water is the pure liquid.", "energies": "Final energies are single points by PySCF, in the def2-TZVPD basis with density fitting, in SMD's continuum of water at 25 °C, with SMD18's radii for Br and I and at least 2 Å for each metal. Elements past Kr have def2's scalar-relativistic core potentials, and there is no other relativity, no spin–orbit coupling and no counterpoise correction. The second continuum is C-PCM, with 1.2 times the van der Waals radii (1.32 Å for H, and at least 2.4 Å for metals) and no surface tensions. The values in a vacuum are on the same structures. There most ions with two or more negative charges don't bind their last electrons, which only the basis holds in. CCSD(T) is a composite estimate of its basis limit in a vacuum, with ωB97M-V's solvation energy added: Hartree–Fock in quadruple zeta, MP2's correlation extrapolated from triple and quadruple zeta (both by PySCF), and Psi4's DLPNO-CCSD(T) less its local MP2 in triple zeta, with its normal cut-offs, but for a tight one on pairs and looser ones on triples. The bases are jun-cc-pV(n+d)Z for H, B to F and Al to Cl, cc-pwCVnZ for the d block, and aug-cc-pwCVnZ less its highest diffuse shell for the heavier p block, with core potentials from Cu on. The d block's outer cores and the heavier p block's d shells are correlated, and other cores are frozen. On 14 small reactions of ours, the local approximation was 0.014 eV (0.6% of their mean size) from canonical CCSD(T) on average, and at most 0.04 eV (3%), and bound every complex a little too weakly.", "water": "With outer waters, a water molecule's chemical potential is the step from (H₂O)₁₂ to (H₂O)₁₃, by the means of about 16 searches of each. Without them, it's that of one molecule in the continuum, at 55.34 mol/L.", "protons": "With outer waters, the proton's chemical potential is calculated, as the step from (H₂O)₁₂ to H⁺(H₂O)₁₂. Without them it isn't calculated: its hydration free energy is −1112.5 kJ/mol, which Tissandier and colleagues derived from measurements (as given by Kelly, Cramer and Truhlar, J. Phys. Chem. B 111, 408).", "properties": "Charges, spins and Wiberg's bond orders are of ωB97M-V's orbitals in SMD, in intrinsic atomic orbitals that are built on the free atoms' Hartree–Fock orbitals. The frontier levels are that calculation's too, where the lowest empty one is often a diffuse state, and the dipole is about the centre of mass.", "tests": "Of 464 species that were searched again with twice the starts, 13 came out over 14 kJ/mol lower with outer waters, which is 2.5 powers of ten in a constant, and 13 as much higher. The largest fall was 25 kJ/mol. Of 925 searches of outer waters on ions that had several, 1 ended over 25 kJ/mol above their middle one, or the lower of two. Such a stray is left out, but wouldn't be noticed in a complex with a ligand, which nearly always has only one. In 189 reactions with no outer waters, ωB97M-V/def2-QZVPPD was 2.9 kJ/mol from the main method on average (4.2% of their free energies' mean size). In 189 reactions with no outer waters, ωB97M-V by Psi4 was 0.9 kJ/mol from the main method on average (1.3% of their free energies' mean size).", "runs": "The runs below include those on rival forms, whose warnings needn't apply to the forms that are used."}, "results": [{"model": "with 12 outer waters", "equation": "[Hg(C₂H₇NO)(H₂O)₃]²⁺ ⇌ [Hg(C₂H₇NO)(OH)]⁺ + 2 H₂O + H⁺", "known_error": "Against 183 pKa values of complexes and oxoacids that were measured, or follow from measured constants, ωB97M-V's values with 12 outer waters were 1.6 powers of ten off on average (26% of their mean size), with a mean error of −0.3. The other methods' average misses were: PBE0-D3(BJ) 2.2, r²SCAN-D4 2.6, CCSD(T) 2.1 (on 81). Between like-charged cases that differ only in the ion or the ligand, the 1548 changes were off by 55% of their measured mean size, and 90% of the 1221 of a power of ten or more had the right sign. Within one oxidation state, the 563 changes were off by 80% of their measured mean size, and 85% of the 362 of a power of ten or more had the right sign. The check of ωB97M-V, whose marks were 2 powers of ten, 50% and 85%, was missed. For the 27 with this case's charges, the mean error was −0.4, with a standard deviation of 1.6. For the 3 with this ion, the mean error was +0.3. Too few have this ligand to give an error for those.", "scatter": "Independent searches of one solute's outer waters scatter by about 6 kJ/mol, which here is a standard deviation of about 1.4 in the value.", "pKa": {"ωB97M-V": 3.5, "PBE0-D3(BJ)": 0.7, "r²SCAN-D4": 1.1, "CCSD(T)": -0.7}, "agreement": "The 4 methods differ in sign, and span 4.2, or 120% of ωB97M-V's value. They share the structures and the model of the water, whose errors aren't in that spread."}, {"model": "with no outer waters", "equation": "[Hg(C₂H₇NO)(H₂O)₃]²⁺ ⇌ [Hg(C₂H₇NO)(OH)]⁺ + 2 H₂O + H⁺", "known_error": "Against 184 pKa values of complexes and oxoacids that were measured, or follow from measured constants, ωB97M-V's values with no outer waters were 3.7 powers of ten off on average (61% of their mean size), with a mean error of −1.6. The other methods' average misses were: PBE0-D3(BJ) 3.7, r²SCAN-D4 3.6, LC-ωPBE-D3(BJ) 3.8, CCSD(T) 4.3 (on 98). Between like-charged cases that differ only in the ion or the ligand, the 1583 changes were off by 91% of their measured mean size, and 87% of the 1256 of a power of ten or more had the right sign. Within one oxidation state, the 564 changes were off by 118% of their measured mean size, and 85% of the 363 of a power of ten or more had the right sign. The check of ωB97M-V, whose marks were 2 powers of ten, 50% and 85%, was missed. For the 27 with this case's charges, the mean error was −3.1, with a standard deviation of 2.6. For the 3 with this ion, the mean error was −1.8. Too few have this ligand to give an error for those.", "pKa": {"ωB97M-V": -4.8, "PBE0-D3(BJ)": -4.8, "r²SCAN-D4": -5.0, "LC-ωPBE-D3(BJ)": -4.1, "CCSD(T)": -7.3}, "agreement": "The 5 methods agree in sign, and span 3.2, or 67% of ωB97M-V's value. They share the structures and the model of the water, whose errors aren't in that spread.", "in_another_continuum": {"ωB97M-V in C-PCM": -6.1}}], "free_energy's_parts_kJ_per_mol": {"ωB97M-V energy in a vacuum": 678.9, "ωB97M-V SMD solvation": 507.3, "the protons' cited hydration": -1112.5, "B3LYP-D4 nuclear motion, with spin and symmetry": -101.3, "total with no outer waters": -27.5, "ωB97M-V change to the model with outer waters": 47.5, "total with 12 outer waters": 19.9}, "species": [{"species": "[Hg(C₂H₇NO)(H₂O)₃]²⁺", "spin": "singlet", "coordination_number": 5, "shape": "irregular, and nearest to trigonal bipyramidal", "bonds_to_the_centre": [{"donor": "amine N of C₂H₇NO", "B3LYP-D4_lengths_Å": [2.168], "ωB97M-V_bond_orders": [0.4]}, {"donor": "alcohol OH of C₂H₇NO", "B3LYP-D4_lengths_Å": [2.738], "ωB97M-V_bond_orders": [0.03]}, {"donor": "H₂O", "B3LYP-D4_lengths_Å": [2.309, 2.386, 2.45], "ωB97M-V_bond_orders": [0.16, 0.11, 0.09]}], "ωB97M-V_charges_e": {"Hg": 1.45, "C₂H₇NO": 0.32, "H₂O, on average": 0.07}, "the_ligands'_movable_protons_are_on": {"alcohol O, bound to the centre": 1}, "most_positive_proton": {"on": "O", "ωB97M-V_charge_e": 0.44, "B3LYP-D4_bond_length_Å": 0.973}, "ωB97M-V_levels_eV": {"highest filled": -10.865, "lowest empty": -0.336}, "ωB97M-V_dipole_D": 4.73, "ωB97M-V_SMD_solvation_energy_kJ_per_mol": -889.9, "CCSD_T1_diagnostic": 0.0122, "B3LYP-D4_zero_point_energy_kJ_per_mol": 456.0, "symmetry_number": 1, "searched": {"relaxations by the learned potential": 176, "constitutions ranked by DFT": 25, "forms that DFT began to relax": 9}, "other_forms": [{"form": "[Hg(C₂H₇NO)(H₂O)₄]²⁺", "spin": "singlet", "shape": "square pyramidal", "donors": {"amine N of C₂H₇NO": 1, "H₂O": 4}, "the_ligands'_movable_protons_are_on": {"alcohol O": 1}, "free_energy_above_it_with_no_outer_waters_kJ_per_mol": {"ωB97M-V": 11.9, "PBE0-D3(BJ)": 8.8, "r²SCAN-D4": 6.5, "LC-ωPBE-D3(BJ)": 14.8}}, {"form": "[Hg(C₂H₇NO)(H₂O)₂]²⁺", "spin": "singlet", "shape": "seesaw", "donors": {"amine N of C₂H₇NO": 1, "alcohol OH of C₂H₇NO": 1, "H₂O": 2}, "the_ligands'_movable_protons_are_on": {"alcohol O, bound to the centre": 1}, "free_energy_above_it_with_no_outer_waters_kJ_per_mol": {"ωB97M-V": 0.6, "PBE0-D3(BJ)": -3.2, "r²SCAN-D4": 0.9, "LC-ωPBE-D3(BJ)": -4.5}}], "B3LYP-D4_harmonic_wavenumbers_cm⁻¹": "63i 14 23 50 54 78 98 114 119 132 202 224 227 236 294 310 325 438 456 460 502 528 538 547 647 704 874 892 1017 1038 1080 1132 1178 1248 1292 1324 1393 1437 1450 1468 1566 1569 1574 1580 3041 3077 3099 3143 3462 3530 3713 3726 3739 3792 3801 3808 3814", "B3LYP-D4_atoms_Å": "Hg 0.000 0.000 0.000; N 1.540 1.027 -1.129; C 2.609 0.135 -1.648; C 2.045 -1.009 -2.467; O 1.236 -1.830 -1.618; H 1.080 1.525 -1.900; H 1.939 1.743 -0.515; H 3.172 -0.250 -0.785; H 3.291 0.728 -2.276; H 2.883 -1.591 -2.883; H 1.440 -0.619 -3.303; O -1.334 0.369 1.848; O 0.784 -1.951 1.259; O -2.019 -0.993 -0.795; H -2.192 -1.819 -0.312; H -0.995 -0.130 2.612; H 0.040 -2.478 1.594; H 1.148 -2.463 0.515; H 0.617 -2.345 -2.157; H -2.229 0.021 1.692; H -1.912 -1.262 -1.723", "forms_compared_with_outer_waters": {"about": "Each is from its own search, and as DFT left it. Their free energies are by ωB97M-V and the learned potential's vibrations, and are unsure by about 10 kJ/mol. ", "forms": [{"form": "[Hg(C₂H₇NO)(H₂O)₃]²⁺", "spin": "singlet", "shape": "square pyramidal", "donors": {"amine N of C₂H₇NO": 1, "alcohol OH of C₂H₇NO": 1, "H₂O": 3}, "the_ligands'_movable_protons_are_on": {"alcohol O, bound to the centre": 1}, "free_energy_kJ_per_mol": 0}, {"form": "[Hg(C₂H₇NO)(H₂O)₃]²⁺", "spin": "singlet", "shape": "seesaw", "donors": {"amine N of C₂H₇NO": 1, "H₂O": 3}, "the_ligands'_movable_protons_are_on": {"alcohol O": 1}, "free_energy_kJ_per_mol": 13}, {"form": "[Hg(C₂H₇NO)(H₂O)₄]²⁺", "spin": "singlet", "shape": "square pyramidal", "donors": {"amine N of C₂H₇NO": 1, "H₂O": 4}, "the_ligands'_movable_protons_are_on": {"alcohol O": 1}, "free_energy_kJ_per_mol": 22}]}, "its_clusters_with_outer_waters": [{"hydrogen_bonds_given_to_the_outer_waters": 9, "hydrogen_bonds_taken_from_them": 3, "ωB97M-V_charge_on_them_e": 0.48, "B3LYP-D4_bonds_to_the_centre_Å": {"amine N of C₂H₇NO": [2.138], "alcohol OH of C₂H₇NO": [2.788], "H₂O": [2.165, 2.545, 2.559]}, "ωB97M-V_chemical_potential_less_that_with_no_outer_waters_kJ_per_mol": -27.9}], "the_first_cluster's_B3LYP-D4_atoms_Å": "Hg 0.000 0.000 0.000; N 0.735 1.268 -1.557; C 1.724 0.614 -2.443; C 1.184 -0.649 -3.092; O 0.843 -1.621 -2.106; H -0.080 1.612 -2.094; H 1.167 2.085 -1.083; H 2.620 0.386 -1.847; H 2.011 1.321 -3.238; H 1.958 -1.045 -3.772; H 0.293 -0.408 -3.694; O -1.208 1.641 1.547; O 0.215 -1.424 1.617; O -2.360 -0.769 -0.562; H -2.331 -1.738 -0.410; H -1.874 1.162 2.095; H -0.682 -1.681 2.011; H 0.539 -2.253 1.157; H 0.047 -2.121 -2.425; H -1.740 2.172 0.908; H -2.469 -0.662 -1.539; O 2.035 3.407 -0.121; H 1.730 3.237 0.805; H 1.700 4.289 -0.339; O -1.757 2.150 -2.790; H -1.846 2.868 -3.434; H -2.198 2.467 -1.962; O -2.841 2.803 -0.362; H -3.211 3.688 -0.224; H -3.571 2.167 -0.158; O -1.386 -2.878 -2.959; H -1.882 -2.059 -3.163; H -1.714 -3.159 -2.080; O -3.268 0.245 2.772; H -3.719 0.512 3.587; H -3.892 0.435 2.030; O 1.149 2.719 2.381; H 1.009 3.445 3.007; H 0.248 2.368 2.179; O 0.839 -3.457 0.055; H 1.142 -2.956 -0.728; H 1.506 -4.166 0.230; O -4.425 0.701 0.358; H -3.764 0.059 -0.014; H -5.292 0.430 0.023; O -2.103 -2.225 2.507; H -2.365 -2.656 1.672; H -2.643 -1.402 2.585; O -2.650 -0.364 -3.253; H -3.582 -0.327 -3.514; H -2.347 0.579 -3.202; O -1.922 -3.484 -0.177; H -0.956 -3.639 -0.051; H -2.354 -4.349 -0.108; O 2.608 -5.449 0.648; H 3.486 -5.122 0.903; H 2.781 -6.063 -0.083"}, {"species": "[Hg(C₂H₇NO)(OH)]⁺", "spin": "singlet", "coordination_number": 3, "shape": "distorted T-shaped", "opposite_each_other": ["OH and amine N of C₂H₇NO"], "bonds_to_the_centre": [{"donor": "amine N of C₂H₇NO", "B3LYP-D4_lengths_Å": [2.103], "ωB97M-V_bond_orders": [0.39]}, {"donor": "alcohol OH of C₂H₇NO", "B3LYP-D4_lengths_Å": [2.727], "ωB97M-V_bond_orders": ["under 0.03"]}, {"donor": "OH", "B3LYP-D4_lengths_Å": [1.998], "ωB97M-V_bond_orders": [0.47]}], "ωB97M-V_charges_e": {"Hg": 1.32, "C₂H₇NO": 0.32, "OH": -0.64}, "the_ligands'_movable_protons_are_on": {"alcohol O, bound to the centre": 1}, "most_positive_proton": {"on": "O", "ωB97M-V_charge_e": 0.419, "B3LYP-D4_bond_length_Å": 0.969}, "ωB97M-V_levels_eV": {"highest filled": -10.786, "lowest empty": 0.273}, "ωB97M-V_dipole_D": 10.66, "ωB97M-V_SMD_solvation_energy_kJ_per_mol": -321.0, "CCSD_T1_diagnostic": 0.0141, "B3LYP-D4_zero_point_energy_kJ_per_mol": 298.9, "symmetry_number": 1, "searched": {"relaxations by the learned potential": 176, "constitutions ranked by DFT": 27, "forms that DFT began to relax": 9}, "other_forms": [{"form": "[Hg(C₂H₇NO)(OH)(H₂O)]⁺", "spin": "singlet", "shape": "T-shaped", "donors": {"amine N of C₂H₇NO": 1, "OH": 1, "H₂O": 1}, "the_ligands'_movable_protons_are_on": {"alcohol O": 1}, "free_energy_above_it_with_no_outer_waters_kJ_per_mol": {"ωB97M-V": 12.7, "PBE0-D3(BJ)": 11.1, "r²SCAN-D4": 9.6, "LC-ωPBE-D3(BJ)": 15.2}}], "B3LYP-D4_harmonic_wavenumbers_cm⁻¹": "80 98 115 130 154 235 296 327 473 510 567 731 875 893 919 1026 1040 1083 1146 1194 1248 1291 1335 1392 1439 1451 1468 1565 3038 3083 3096 3150 3448 3510 3769 3792", "B3LYP-D4_atoms_Å": "Hg 0.000 0.000 0.000; N 2.019 0.518 0.277; C 2.740 -0.275 1.313; C 2.606 -1.765 1.072; O 1.228 -2.123 1.192; H 2.053 1.517 0.514; H 2.491 0.425 -0.631; H 2.321 -0.003 2.292; H 3.802 0.008 1.291; H 2.984 -2.026 0.069; H 3.213 -2.298 1.823; O -1.918 -0.494 -0.264; H 1.077 -2.981 0.767; H -2.355 0.259 -0.696", "forms_compared_with_outer_waters": {"about": "Each is from its own search, and as DFT left it. Their free energies are by ωB97M-V and the learned potential's vibrations, and are unsure by about 10 kJ/mol. ", "forms": [{"form": "[Hg(C₂H₇NO)(OH)]⁺", "spin": "singlet", "shape": "T-shaped", "donors": {"amine N of C₂H₇NO": 1, "alcohol OH of C₂H₇NO": 1, "OH": 1}, "the_ligands'_movable_protons_are_on": {"alcohol O, bound to the centre": 1}, "free_energy_kJ_per_mol": 0}, {"form": "[Hg(C₂H₇NO)(OH)(H₂O)]⁺", "spin": "singlet", "shape": "T-shaped", "donors": {"amine N of C₂H₇NO": 1, "OH": 1, "H₂O": 1}, "the_ligands'_movable_protons_are_on": {"alcohol O": 1}, "free_energy_kJ_per_mol": 4}, {"form": "[Hg(C₂H₇NO)(OH)(H₂O)₂]⁺", "spin": "singlet", "shape": "seesaw", "donors": {"amine N of C₂H₇NO": 1, "OH": 1, "H₂O": 2}, "the_ligands'_movable_protons_are_on": {"alcohol O": 1}, "free_energy_kJ_per_mol": 7}]}, "its_clusters_with_outer_waters": [{"hydrogen_bonds_given_to_the_outer_waters": 3, "hydrogen_bonds_taken_from_them": 3, "ωB97M-V_charge_on_them_e": -0.02, "B3LYP-D4_bonds_to_the_centre_Å": {"amine N of C₂H₇NO": [2.096], "alcohol OH of C₂H₇NO": [2.742], "OH": [2.022]}, "ωB97M-V_chemical_potential_less_that_with_no_outer_waters_kJ_per_mol": -5.6}], "the_first_cluster's_B3LYP-D4_atoms_Å": "Hg 0.000 0.000 0.000; N 1.334 0.898 1.345; C 1.572 0.148 2.602; C 1.936 -1.304 2.346; O 0.843 -1.967 1.716; H 0.923 1.822 1.554; H 2.223 1.059 0.830; H 0.660 0.208 3.213; H 2.390 0.637 3.151; H 2.830 -1.368 1.704; H 2.171 -1.781 3.312; O -1.226 -0.905 -1.330; H 1.163 -2.666 1.081; H -1.491 -0.267 -2.012; O -4.425 0.320 0.403; H -5.239 0.276 0.927; H -4.119 -0.616 0.321; O -0.363 -3.441 -1.914; H -1.118 -3.959 -1.551; H -0.642 -2.502 -1.790; O -3.118 -2.116 0.205; H -2.468 -1.677 -0.401; H -2.676 -2.083 1.085; O -0.544 3.070 1.646; H -1.194 2.352 1.832; H -0.851 3.871 2.128; O -1.705 -1.782 2.586; H -0.753 -1.935 2.362; H -1.866 -2.237 3.426; O -0.389 3.167 -1.074; H -0.461 3.160 -0.085; H -1.253 2.866 -1.392; O 1.683 1.845 -2.275; H 0.936 2.343 -1.855; H 1.926 2.356 -3.061; O -2.608 -4.653 -0.747; H -2.372 -5.225 -0.002; H -2.866 -3.791 -0.337; O 1.640 -3.711 -0.118; H 1.661 -4.636 0.171; H 0.912 -3.663 -0.797; O -2.158 0.890 1.926; H -2.980 0.786 1.395; H -1.986 -0.005 2.294; O -1.317 5.396 2.940; H -2.160 5.745 2.608; H -1.459 5.287 3.893; O 3.589 1.357 -0.385; H 2.967 1.594 -1.118; H 4.083 2.169 -0.199"}], "run_times": ["a search by a learned potential (OrbMol-v2, with a cheap continuum), with single points and forces by B3LYP-D4 in C-PCM water in PySCF, 2 runs (26 to 27 atoms): 647 to 703 s each on 8 vCPUs (AMD EPYC, Intel Xeon).", "relaxation of the likeliest forms by B3LYP-D4 in C-PCM water, in PySCF, 3 runs (18 to 27 atoms): 234 to 705 s each on 8 vCPUs (AMD EPYC).", "a search by a learned potential (OrbMol-v2, with a cheap continuum), with single points by B3LYP-D4 in C-PCM water in PySCF (3 atoms): 18 s on 8 vCPUs (AMD EPYC).", "relaxation of the likeliest forms by B3LYP-D4 in C-PCM water, in PySCF (3 atoms): 17 s on 4 vCPUs (AMD EPYC).", "vibrations by B3LYP-D4 in C-PCM water, in PySCF, 2 runs (3 to 14 atoms): 5 to 370 s each on 4 vCPUs (AMD EPYC).", "def2-TZVPD single points in PySCF, in four functionals in SMD water, and in ωB97M-V also in C-PCM and a vacuum, 9 runs (3 to 27 atoms): 11 to 1,081 s each on 4 vCPUs (AMD EPYC, Intel Xeon).", "vibrations by B3LYP-D4 in C-PCM water, in PySCF, 4 runs (17 to 24 atoms): 183 to 521 s each on 16 vCPUs (AMD EPYC).", "a search for forms with more bound waters by a learned potential (OrbMol-v2, with a cheap continuum), with single points by B3LYP-D4 in C-PCM water in PySCF, 2 runs (23 to 27 atoms): 98 to 106 s each on 8 vCPUs (AMD EPYC, Intel Xeon).", "a search of outer waters by a learned potential (OrbMol-v2, with a cheap continuum), 6 runs (50 to 63 atoms): 741 to 1,168 s each on 32 vCPUs (AMD EPYC, Intel Xeon).", "relaxation with outer waters by B3LYP-D4 in C-PCM water, in PySCF, 6 runs (50 to 63 atoms): 706 to 2,082 s each on 16 vCPUs (AMD EPYC, Intel Xeon).", "def2-TZVPD single points in PySCF, in three functionals in SMD water, 4 runs (50 to 57 atoms): 799 to 1,175 s each on 16 vCPUs (AMD EPYC, Intel Xeon).", "def2-TZVPD single points in PySCF, in three functionals in SMD water, 2 runs (60 to 63 atoms): 674 to 960 s each on 32 vCPUs (AMD EPYC).", "vibrations with outer waters by B3LYP-D4 in C-PCM water, in PySCF, 4 runs (50 to 57 atoms): 1,250 to 3,260 s each on 32 vCPUs (AMD EPYC, Intel Xeon)."]}